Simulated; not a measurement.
{"property": "migration barrier of a dopant or an impurity", "host": "SiC", "host_structure": "4H", "guest": "W", "defect": "interstitial W", "charge": 0, "unpaired_electrons": 0, "choice_of_charge": "A rough first look in r²SCAN tried the charges +4, +3, +2, +1 and 0. This one was taken as the lowest of those over part of the gap. It needn't be the stable one at a given Fermi level.", "definition": "The highest point of the lowest path that was found on which the guest can travel without end in at least one direction, counted from the defect's lowest form (a form is a relaxed local minimum), at a fixed charge and spin. As for diffusion in equilibrium, the path needn't pass through that form, though a guest that starts there has to get out of it first. The guest may take a host atom's site while that atom stays beside it (within 3.3 Å for the lowest form, unless the path has a lower one, and about 4.7 Å on the way, or 0.3 Å more in the larger cell). It leaves out the energy to form the defect, and any trapping at others.", "method": "Plane-wave PAW DFT in our DFT code, on the host's r²SCAN lattice, with the supercell fixed and all atoms free. Forms were relaxed from many starts and joined by climbing-image elastic bands, in r²SCAN at 420 eV, in 96 sites with one mean-value k-point. The search then went on from its low forms and hops in 400 sites with one mean-value k-point. In all it took 116 relaxations and 118 bands in r²SCAN. r²SCAN's barrier is from single points on the deciding structures, at 520 eV with 2×2×2 k-points. HSE06's adds to each of those the change from r²SCAN to HSE06 in the 96-site cell, where both relaxed the forms and the bands. HSE06 had no search of its own. The barrier has no spin polarisation. Single points at 420 eV, with the searches' k-points, then tested the lowest form and the highest saddle against r²SCAN's triplet and, if that lay under 2.5 eV above, against a start with opposite spins. Warnings about magnetism can come from those. There is no zero-point, thermal, spin–orbit or added dispersion term.", "known_errors": "Against measured barriers of interstitials, r²SCAN missed 13 in covalent semiconductors, mostly silicon, by 0.11 eV on average (at worst 0.75 too low); 5 of H, Li and He in TiO₂, SnO₂ and In₂O₃ by 0.42 eV on average (at worst 1.15 too low); and 10 loosely measured ones, most in nitrides, by 0.43 eV on average (at worst 1.15 too low). HSE06 did about as well. None was of a halogen or in HfO₂, ZrO₂ or Al₂O₃, and a measured barrier can include trapping or be along a harder direction. The search can miss a lower form or path. A second one, with other random starts and twice the effort, moved 3 of 97 barriers by over 0.1 eV. VASP, on the same structures, came within 0.02 eV of 18 r²SCAN barriers of closed-shell defects in hosts with a gap, on average, and 0.11 at worst.", "migration_barrier_eV": {"r2SCAN": 2.94, "HSE06": 3.17}, "r2SCAN_barrier_is_for_travel": "within the (0 0 1) plane", "directions": {"about": "These are r²SCAN's as relaxed, and those by extent count from form A. Directions and planes are in the conventional cell, and stand for their equivalents, which together may span more dimensions than one path does. All but the lowest had a lighter search, and so are upper bounds.", "r2SCAN_barriers_by_extent_of_travel_eV": {"within the (0 0 1) plane": 2.93, "in all three dimensions": 3.77}}, "path": {"about": "Structures and energies here are r²SCAN's as relaxed, before the final single points, and energies count from form A. A letter stands for all of a form's copies by symmetry, and a hop may be taken either way. Up to five of the lowest forms are listed, with those on the path. Other atoms than those named may lie well off their sites.", "forms": {"A": {"r2SCAN_energy_eV": 0.0, "is": "W between the sites. Nearest to the guest are 6 C at 2.20 to 2.33 Å, 3 Si at 2.24 Å and at least 3 Si at 2.45 to 2.46 Å."}, "B": {"r2SCAN_energy_eV": 0.89, "is": "W between the sites. Nearest to the guest are 4 Si at 2.16 to 2.19 Å and 6 C at 2.26 to 2.33 Å."}, "C": {"r2SCAN_energy_eV": 0.91, "is": "W between the sites. Nearest to the guest are 1 C at 1.81 Å, 3 C at 2.22 to 2.24 Å and 2 Si at 2.25 to 2.26 Å."}, "D": {"r2SCAN_energy_eV": 1.07, "is": "W between the sites. Nearest to the guest are 1 C at 1.81 Å, 3 C at 2.22 to 2.24 Å and 2 Si at 2.25 Å."}, "E": {"r2SCAN_energy_eV": 1.11, "is": "W between the sites. Nearest to the guest are 1 C at 1.81 Å, 3 C at 2.23 to 2.26 Å and 2 Si at 2.25 to 2.26 Å."}, "F": {"r2SCAN_energy_eV": 2.56, "is": "W 0.4 Å from a site of Si, with a displaced Si atom 2.3 Å from it. Nearest to the guest are 3 C at 1.94 to 2.16 Å, 1 Si at 2.27 Å and 1 C at 2.38 Å."}}, "hops": [{"hop": 1, "between": ["B", "F"], "largest_moves": "Si by 1.7 Å and W by 1.5 Å", "r2SCAN_energies_along_it_eV": [0.89, 0.91, 1.09, 1.73, 2.63, 2.93, 2.61], "is_the_highest": true, "its_moments_or_occupations_change_on_the_way": true}, {"hop": 2, "between": ["F", "F"], "largest_moves": "W by 0.4 Å", "r2SCAN_energies_along_it_eV": [2.56, 2.61, 2.73, 2.59, 2.54]}], "a_sequence_of_hops_that_repeats": [1, 2, 1], "at_the_highest_saddle": "Nearest to the guest are 2 C at 1.97 to 1.99 Å, 1 Si at 2.15 Å and 1 C at 2.23 Å.", "r2SCAN_top_of_the_lowest_path_found_that_passes_through_A_as_relaxed_eV": 2.99}, "r2SCAN_as_relaxed_by_sites_in_the_supercell_eV": {"96": 2.95, "400": 2.93, "96, for the larger cell's form and saddle": 2.92}, "structures": {"about": "The cells are the host's r²SCAN ones. The atoms are those within 4.5 Å of the guest, in Å from it, as r²SCAN relaxed them. The saddle needn't lie beside the lowest form.", "space_group": "P6_3mc (186)", "conventional_cell_ang": [[3.078, 0.0, 0.0], [-1.539, 2.665, 0.0], [0.0, 0.0, 10.077]], "supercell_ang": [[15.388, 0.0, 0.0], [-7.694, 13.326, 0.0], [0.0, 0.0, 20.153]], "lowest_form": ["W 0.00 0.00 0.00", "C 1.69 0.97 1.03", "C -1.69 0.97 1.03", "C 0.00 -1.95 1.03", "Si -1.77 1.02 -0.90", "Si 0.00 -2.05 -0.90", "Si 1.77 1.02 -0.91", "C 0.00 1.81 -1.47", "C 1.56 -0.91 -1.47", "C -1.57 -0.90 -1.47", "Si 0.00 1.80 1.66", "Si 1.56 -0.90 1.66", "Si -1.57 -0.91 1.66", "Si 0.00 3.58 -0.86", "Si 3.10 -1.79 -0.86", "Si -3.10 -1.79 -0.85", "C 0.00 3.57 1.03", "C 3.10 -1.79 1.03", "C -3.10 -1.79 1.03", "Si 0.00 1.77 -3.37", "Si 1.53 -0.89 -3.37", "Si -1.54 -0.89 -3.37", "C 0.00 1.77 3.53", "C 1.54 -0.89 3.53", "C -1.54 -0.89 3.53", "Si 3.13 1.81 1.66", "Si -3.13 1.81 1.66", "Si 0.00 -3.62 1.66", "C 0.00 0.00 -4.00", "C 3.20 1.84 -1.58", "C -3.20 1.85 -1.58", "C 0.00 -3.69 -1.58", "Si 0.00 0.00 4.15"], "highest_saddle": ["W 0.00 0.00 0.00", "C 1.63 0.34 -1.06", "C -0.06 -0.63 1.88", "Si -1.23 -1.47 -0.98", "C -1.90 0.32 -1.12", "Si -1.55 2.01 -0.31", "Si -0.09 1.22 2.27", "Si 1.45 2.12 -0.34", "C 1.47 2.06 1.57", "C -1.66 2.05 1.59", "Si 1.47 -1.55 2.23", "Si 3.01 -0.65 -0.36", "Si -1.63 -1.55 2.15", "C -0.16 -2.92 -1.18", "C -0.09 2.98 -1.02", "Si 1.45 0.23 -2.91", "Si -3.31 -0.56 -0.30", "C 2.98 -0.64 1.54", "Si -1.69 0.27 -2.97", "C -0.11 -0.68 -3.51", "C -3.19 -0.63 1.55", "Si 1.44 -3.35 -0.37", "Si 2.98 1.14 2.18", "C 1.43 -3.31 1.53", "Si -0.09 -2.55 -2.99", "C 2.96 -2.43 -1.00", "Si -1.64 -3.61 -0.31", "C -3.06 -2.41 -1.02", "Si -3.18 1.15 2.19", "C -1.63 -3.36 1.54", "Si -0.10 2.92 -2.90", "C 3.00 2.92 -0.99", "C -0.10 1.17 4.14", "C 1.43 2.01 -3.53", "C -3.15 2.91 -0.97", "C -1.63 2.04 -3.56"]}, "warnings_in_any_run_including_those_set_aside": {"cutoff_below_recommended": "The cutoff of 420 eV is below the recommended 500 eV.", "changed_orbitals": "An atom's p, d or f electrons moved to other orbitals or atoms between two SCF runs.", "neb_electronic_states": "The barrier may be based on energies from two different electronic states.", "neb_end_point": "The last end point has a residual force of 0.0825 eV/Å, so the barrier from this end point is underestimated.", "barrier_in_doubt": "The path is highest at an end point, so it has no barrier, to the accuracy of force_tolerance.", "lost_moment": "An atom or the cell lost its initial magnetic moment."}, "run_times": ["a first look at one charge, with several r²SCAN relaxations side by side, in our DFT code (97 atoms): 357 s on 16 vCPUs (AMD EPYC).", "a stretch of the search, which is many r²SCAN relaxations and elastic bands, in our DFT code, 6 runs (97 to 401 atoms): 948 to 7,802 s each on 16 vCPUs (AMD EPYC, Intel Xeon).", "r²SCAN single point, in our DFT code, 3 runs (97 atoms): 11 to 17 s each on 16 vCPUs (AMD EPYC).", "r²SCAN single point, at the higher cutoff and on the finer mesh, in our DFT code, 5 runs (401 atoms): 283 to 478 s each on 16 vCPUs (AMD EPYC).", "relaxations in r²SCAN and then in HSE06, in our DFT code (97 atoms): 55 s on 16 vCPUs (AMD EPYC).", "elastic bands in r²SCAN and then in HSE06, with their ends' relaxations, in our DFT code, 4 runs (97 atoms): 438 to 896 s each on 16 vCPUs (AMD EPYC).", "HSE06 single point, in our DFT code (97 atoms): 39 s on 16 vCPUs (AMD EPYC).", "r²SCAN single points that test a closed shell against spin-polarised states, in our DFT code (401 atoms): 751 s on 16 vCPUs (AMD EPYC).", "r²SCAN and HSE06 single points that test a closed shell against spin-polarised states, in our DFT code, 2 runs (97 atoms): 175 to 282 s each on 16 vCPUs (AMD EPYC)."]}